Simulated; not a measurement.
{"fragment": "Ir(CH2CHCH2)3", "formula": "IrC9H15", "covered_by": "NH*, 6 in the cell, or 3.7 a nm²", "face": "Ir(111)", "about": "Part of a network of reactions for the thermal atomic layer deposition of Ir on itself. The slab was cut from the crystal at rev-vdW-DF2's lattice (a = 3.859 Å), and is 11.1 Å thick, with its lowest 67% of atoms held. In rev-vdW-DF2's tests of this slab with Cl, CO and an adatom, a finer k-mesh than the energies' moved an energy of adsorption by up to 0.02 eV (1.0%), a wider cell (where the site was the same) by 0.05 eV (2.3%), and more held layers by 0.06 eV (2.9%), where the percentages are of those energies' mean size.", "method": "Plane-wave PAW DFT in our DFT code. rev-vdW-DF2 made the structures and vibrations, from starts that learned potentials proposed, and r²SCAN+rVV10, optB88-vdW and RPBE are single points on those structures. optB88-vdW is close kin to rev-vdW-DF2, so their agreement shows little. RPBE has no dispersion, so it binds large fragments too weakly, to the slab and to each other. A star marks what is adsorbed. Energies are electronic, with no zero-point energy unless they say so. PET-MAD ran with D3 dispersion. The slab is Ir150, with its lowest 100 atoms held, in a cell of 1.61 nm² by 32.5 Å, with a dipole correction. Its k-mesh is 2×2 shifted for structures and 3×3 shifted for energies, which are extrapolated from a Gaussian smearing of 0.2 eV. Each energy had a search for lower electronic states. rev-vdW-DF2's also tested for a magnet, and the other methods have spin only where it found one. In a bond or a structure the slab's atoms are marked (s) and the layer's (l), and z is from the slab's highest atom under the layer alone. Atoms count as bonded within 1.22 times the sum of their covalent radii plus 0.1 Å, and hollows of different stacking aren't told apart. Wavenumbers are with the slab held still, so by the reduced mass the stretch of a bond to one of its atoms is too low, by up to about half where that atom is much the lighter. The layer is held still too, so the stretch of a heavy atom's bond to one of its light atoms can be several times too low. The layer's copies are spectators, and whatever the equation names is added to them. Every structure has that same count, which stay whole on the slab but are arranged anew, and its energy is taken against the layer alone, as its own search arranged it, which needn't be the lowest way. What is added can squeeze the spectators into the rest of a small cell, which can cost more than on a wide face at this coverage. Only a metal atom that is added, bare or in a complex, may bond to spectators, and not if one of its ligands is their like. Any other bond to one counts as another species, and so as another step. Whether such a layer would form, or last at a process's temperature, isn't tested here.", "the_layer_alone_in_rev-vdW-DF2": {"copies_by_their_bonds": {"N to 3 Ir": 6}}, "known_errors": ["Against 9 binding energies of H, O and small molecules on Ru, Rh and Ir, derived from measurements, the mean absolute error was 0.33 eV (29% of the mean size) in rev-vdW-DF2, 0.49 (43%) in r²SCAN+rVV10, 0.33 (29%) in optB88-vdW and 0.29 (25%) in RPBE. In rev-vdW-DF2, all of them were too strong. RPBE's error is mostly that of NH₃ and two alkanes, which it binds too weakly or not at all. In rev-vdW-DF2, 7 differences between them of over 0.2 eV (0.61 on average) were 25% off, and 100% had the right sign. So rev-vdW-DF2 missed our pass mark (0.2 eV and 25%, with differences under 50% off and 85% right in sign). Trends between faces are barely tested. No measured case had a halogen, a precursor or a large ligand, or was on Mo or a compound.", "In all 26 whole reactions that were checked against tabulated enthalpies (of metal halides, carbonyls and RuO₄), all four methods put the way from the gaseous precursor to the film too far uphill, by a mean 1.6 to 1.9 eV a molecule (47% to 57% of the mean size). Their spread doesn't show this error, and how it's shared among the steps is unknown.", "That check is of clean faces. Among spectators only two values were checked, water's binding among O on Ru and CO's barrier to burning among O on Rh (with 0.44 of a layer, against the measured 0.5), and the mean absolute error was 0.18 eV (20% of the mean size) in rev-vdW-DF2, 0.33 (37%) in r²SCAN+rVV10, 0.18 (21%) in optB88-vdW and 0.27 (30%) in RPBE. These are too few for a pass.", "A lower arrangement may exist. A fragment that is no step's reactant has seldom had such a start.", "Of 161 random states and tops on covered faces, a search twice as long from another seed found one lower by over 0.1 eV for 29 (18%), by 1.12 eV at most, and only a higher one for 25. It found one for 1 of the 2 that had none.", "In 14 random cases with no spin in the narrower cells, VASP's r²SCAN+rVV10 gave the saddles' heights over their two ends within 0.008 eV of this program's on average (1.0% of their mean size), and 0.04 eV at worst."], "search": "The learned potential PET-MAD relaxed 56 starts, and then 32 changes to the lowest. The starts brought the free molecule down onto the layer or into a hole in it, or took its poses from the clean face, so a lower form may lie behind a barrier. Another learned potential relaxed the lowest again. DFT relaxed 6 of the proposed structures.", "reaction": "Ir(CH2CHCH2)3(g) → Ir(CH2CHCH2)3*", "its_energy_eV": {"covered": {"rev-vdW-DF2": -0.75, "r²SCAN+rVV10": -1.08, "optB88-vdW": -0.82, "RPBE": 0.81, "range": "1.89 eV, 218% of their mean size (0.33 eV without RPBE)", "signs": "differ, but only by RPBE's"}, "clean": {"rev-vdW-DF2": -1.47, "r²SCAN+rVV10": -1.8, "optB88-vdW": -1.54, "RPBE": 0.05}}, "rise_from_the_clean_face_eV": {"rev-vdW-DF2": 0.72, "r²SCAN+rVV10": 0.72, "optB88-vdW": 0.72, "RPBE": 0.75, "range": "0.03 eV, 4% of their mean size (0.00 eV without RPBE)", "signs": "agree"}, "in_rev-vdW-DF2": {"bonded": "C to 1 Ir (×2)", "bonded_on_the_clean_face": "C to 1 Ir (×2)", "bonds_to_the_slab_Å": {"C18–Ir(s)": [2.15], "C23–Ir(s)": [2.19]}, "own_bonds_Å": {"Ir1–C2": 2.16, "Ir1–C5": 2.12, "C2–C5": 1.43, "Ir1–C7": 2.17, "C5–C7": 1.43, "Ir1–C10": 2.15, "Ir1–C13": 2.13, "C10–C13": 1.44, "Ir1–C15": 2.17, "C13–C15": 1.42, "Ir1–C21": 2.17, "C18–C21": 1.48, "C21–C23": 1.48}, "bader_charge_e": -0.07, "bader_charges_e": {"Ir1": 0.57, "C2": -0.09, "C5": -0.09, "C7": -0.17, "C10": -0.09, "C13": -0.09, "C15": -0.07, "C18": -0.1, "C21": -0.14, "C23": -0.16}, "work_function_eV": {"the_layer_alone": 4.28, "with_it": 3.68}, "wavenumbers_cm-1": "26 30 51 70 79 96 118 160 163 201 212 224 352 367 372 384 395 398 416 434 474 565 571 602 709 742 770 783 789 791 869 889 898 907 916 924 930 937 946 947 967 989 999 1005 1022 1090 1147 1154 1159 1192 1201 1251 1360 1368 1390 1409 1431 1445 1454 1461 2490 2926 2939 2980 3000 3002 3009 3012 3027 3055 3065 3069 3085 3089 3111", "to_the_nearest_spectators_Å": ["H9–H(l) 2.56", "C23–N(l) 3.45", "H25–N(l) 3.46"], "structure_Å": "Ir1 0.00 0.00 4.41; C2 1.40 0.33 6.01; H3 1.61 1.40 6.04; H4 1.21 -0.13 6.99; C5 1.99 -0.47 4.98; H6 2.21 -1.53 5.13; C7 2.04 0.14 3.69; H8 2.29 1.20 3.60; H9 2.30 -0.46 2.81; C10 -1.16 -1.19 5.76; H11 -1.31 -2.24 5.46; H12 -0.84 -1.06 6.80; C13 -1.99 -0.19 5.14; H14 -2.74 -0.44 4.39; C15 -1.58 1.15 5.36; H16 -2.03 1.95 4.77; H17 -1.20 1.46 6.34; C18 -1.94 1.27 2.12; H19 -2.84 0.80 2.54; H20 -1.88 2.32 2.43; C21 -0.70 0.50 2.42; H22 0.23 1.02 2.01; C23 -0.78 -0.95 2.14; H24 0.10 -1.57 2.39; H25 -1.71 -1.42 2.48; Ir(s) -2.17 1.24 -0.01; Ir(s) -0.83 -1.10 -0.04; H(l) 4.62 0.47 2.26; N(l) -0.80 -4.28 1.21; N(l) -4.91 -1.90 1.24"}, "notes": ["Ir(CH2CHCH2)3* is bound differently on the clean face (C to 1 Ir (×2)), so the two faces' values are of unlike states."], "run_times": ["a search for a fragment's layers with the learned potential PET-MAD (200 atoms): 5,851 s on 16 vCPUs (AMD EPYC).", "anneals by molecular dynamics, and relaxations with a learned potential, and not DFT (162 atoms): 202 s on one shared H100.", "relaxations with a learned potential, and not DFT, 2 runs (162 to 187 atoms): 1 to 3 s each on one shared H100.", "rev-vdW-DF2 relaxation of a slab in our DFT code, 11 runs (162 to 187 atoms): 178 to 3,734 s each on 16 vCPUs (AMD EPYC, Intel Xeon).", "a run of our DFT code that needed more memory, 4 runs (162 to 187 atoms): 268 to 543 s each on 16 vCPUs (AMD EPYC, Intel Xeon).", "rev-vdW-DF2 single point on a slab in our DFT code, with a search for lower electronic states, 4 runs (162 to 187 atoms): 862 to 1,419 s each on 32 vCPUs (AMD EPYC, Intel Xeon).", "a search for a fragment's poses with the learned potential PET-MAD (175 atoms): 2,022 s on 16 vCPUs (AMD EPYC).", "a search for a fragment's poses among spectators with the learned potential PET-MAD (187 atoms): 685 s on 16 vCPUs (AMD EPYC).", "r²SCAN+rVV10 single point on a slab in our DFT code, with a search for lower electronic states, 3 runs (162 to 187 atoms): 570 to 1,479 s each on 16 vCPUs (AMD EPYC, Intel Xeon).", "optB88-vdW single point on a slab in our DFT code, with a search for lower electronic states, 3 runs (162 to 187 atoms): 254 to 332 s each on 16 vCPUs (AMD EPYC, Intel Xeon).", "RPBE single point on a slab in our DFT code, with a search for lower electronic states, 3 runs (162 to 187 atoms): 247 to 698 s each on 16 vCPUs (AMD EPYC, Intel Xeon).", "rev-vdW-DF2 single point on a slab in our DFT code, with a search for lower electronic states, 2 runs (162 atoms): 98 to 137 s each on 16 vCPUs (AMD EPYC).", "rev-vdW-DF2 force constants of an adsorbate by finite differences in our DFT code, 5 runs (187 atoms): 2,639 to 6,791 s each on 16 vCPUs (AMD EPYC, Intel Xeon)."]}